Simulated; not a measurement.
{"formula": "Sr2Pd4Al3", "space_group": "Cmce", "property": "orbital make-up of the electronic states", "method": {"name": "r²SCAN, with Löwdin's projections of the states", "program": "our DFT code", "known_error": "In our tests on 61 crystals, our DFT code and VASP agreed within 0.05 eV on a centre and 1 point on a share nine times in ten, but another choice of orbitals often changes a share by 10 to 60% of itself, and typically moves a centre by 0.1 eV, or by 0.3 for an early metal's d and 0.7 for a metal's p."}, "notes": ["Our DFT code projects the states on free atoms' orbitals, made orthogonal by Löwdin's method, and our own script averages over energy, so counts and shares are approximate.", "A shell's centre is the mean energy of the middle 80% of its filled states, over all its element's atoms, and its marks are the means around their 10% and 90% points. Its count includes its share of the bonds, so a formally empty shell has one too.", "Energies are from the Fermi level, and states are counted down to −12 eV, or −17 for Al 3p. A shell may have gaps between its marks, so its centre is a mean and needn't be a level. Weight in a distant band can pull a mark far out, and the centre too.", "Densities of states are of both spins, and are converged to about 5%, except beside narrow peaks and in dips. Those at the Fermi level are averaged over about 0.1 eV, so beside a steep edge they take in its tail.", "The rest of the states lies in shells that aren't named, such as most elements' outer s, or in no orbital, as between the atoms. Most metals' empty p shells aren't projected on, so their neighbours' counts and shares take in part of that weight.", "The empty d shell of Sr is projected on for the shares, and not for the counts.", "The d shell of Sr is wide enough to take in part of the neighbours' states, so its weight at the Fermi level can be too high."], "structure": {"cell": {"a": 5.78, "b": 15.9, "c": 7.592}, "sites": [["Sr", "8f", 0, 0.1066, 0.4113], ["Pd", "8e", 0.25, 0.4342, 0.25], ["Pd", "8f", 0, 0.1867, 0.0159], ["Al", "4a", 0, 0, 0], ["Al", "8e", 0.25, 0.2735, 0.25]], "relaxed_in": "r²SCAN", "starting_structure": "a calculated one from the Alexandria database"}, "values": {"filled_shells": {"Pd 4d": {"electrons_per_atom": 9.4, "centre_eV": -3.41, "lower_mark_eV": -4.6, "upper_mark_eV": -2.3}, "Al 3p": {"electrons_per_atom": 2.3, "centre_eV": -2.79, "lower_mark_eV": -5.5, "upper_mark_eV": -0.4}}, "states_at_the_fermi_level_per_eV_per_atom": 0.42, "mean_states_per_eV_per_atom_in_ranges_from_the_fermi_level": {"−1.5 to 0 eV": 0.36, "−0.3 to 0 eV": 0.43, "0 to 0.3 eV": 0.4, "0 to 1.5 eV": 0.42}, "shares_at_the_fermi_level_percent": {"Al 3p": 40, "Sr 4d": 21, "Pd 4d": 19, "the rest": 20}, "states_at_the_fermi_level_per_eV_per_atom_of_its_element": {"Sr 4d": 0.39, "Pd 4d": 0.18, "Al 3p": 0.51}}, "ground_state": {"method": "r²SCAN", "program": "our DFT code", "energy_above_hull_meV_per_atom": 62, "magnetic_order": "none"}, "notes_on_the_results": {"notes": ["Within 1.5 eV of the Fermi level the density of states, per eV and atom and averaged over about 0.1 eV, is highest (0.48) at +0.35 eV. Within 1.5 eV of the Fermi level it is lowest (0.29) at −0.75 eV."]}, "run_times": {"this_property": ["Our DFT code, r²SCAN single point with density of states, 2 runs (18 atoms, 245 k-points, 1,296-point k-mesh for the density of states): 86 s to 1.9 min each on 16 vCPUs (Intel Xeon).", "Of these, the runs added for the analysis of the shells (methods run: r²SCAN) used 30 vCPU-minutes.", "Of these, the runs added for the analysis of the Fermi level (methods run: r²SCAN) used 23 vCPU-minutes.", "A calculation may also rest on runs that weren't added for it."]}}